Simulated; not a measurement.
{"formula": "Fr2MnFe(CN)6", "space_group": "Fm-3m", "property": "refractive index and optical absorption", "method": {"name": "r²SCAN by independent particles, moved to HSE06's gap, without excitons, local fields, phonons or spin–orbit coupling", "program": "dft", "known_error": "In our test on pyrite, in which so large a shift was set by d levels, this method put the edge of absorption over 1 eV too high."}, "notes": ["In a magnet one shift for all transitions is crude, and those within an ion's own shell, which colour many such crystals, are missing.", "The onsets share the error of HSE06's gap. In our tests on 44 magnetic insulators of 3d metals, HSE06 missed the measured gap, mostly an edge of absorption, by 0.7 eV on average, and was usually too wide.", "The remaining notes are on the crystal's structure and ground state.", "Nearly all the compounds of Fr from which the hull is built are copies of like elements' compounds, so a missing competing phase is likelier than usual.", "r²SCAN can choose the wrong magnetic order, or give one to a crystal that really has none."], "caution": "Some of these results are doubtful; see the notes after them.", "values": {"refractive_index_at_long_wavelengths": 1.78, "electronic_permittivity": 3.17, "refractive_index_at_589_nm": 1.81, "abbe_number": 35, "onset_of_direct_absorption_at_1_per_μm_eV": 5.33, "onset_above_band_gap_eV": 0.42, "onset_of_direct_absorption_at_10_per_μm_eV": 5.38, "direct_absorption_at_589_nm_per_μm": 0, "efficiency_of_an_ideal_solar_cell_0.5_μm_thick_by_direct_absorption_percent": 0.0}, "structure": {"cell": {"a": 10.509}, "sites": [["Fr", "8c", 0.25, 0.25, 0.25], ["Mn", "4a", 0, 0, 0], ["Fe", "4b", 0.5, 0.5, 0.5], ["C", "24e", 0.3212, 0, 0], ["N", "24e", 0.2099, 0, 0]], "relaxed_in": "r²SCAN", "starting_structure": "a guess, made by putting other elements into another crystal's structure, with its cell estimated from like compounds, by learned potentials and a fit to DFT's volumes"}, "ground_state": {"method": "r²SCAN", "program": "dft", "energy_above_hull_meV_per_atom": 0, "magnetic_order": "ferromagnetic"}, "notes_on_the_results": {"notes": ["The shift to HSE06's gap, of 1.44 eV, is probably set by d or f levels. It would then be false for the other transitions, and this spectrum far from the real one.", "Every transition is moved up by 1.44 eV, which makes the least direct gap 5.25 eV, as in HSE06. The band gap in HSE06 is 4.92 eV, and without a phonon or the flip of a spin nothing is absorbed between the two.", "The transition across r²SCAN's least direct gap, at X, is forbidden or nearly so: its Kane energy 2|p|²/m is under 0.01 eV. The first transition at that point whose mean Kane energy is 1 eV or more lies 1.45 eV higher.", "Up to 12 eV, the mean ε₂, smoothed by 0.1 eV, has 5 peaks, of which the lowest in energy and the most prominent are 4.4 at 5.5 eV, 3.9 at 7.6 eV, 3.9 at 8.5 eV and 3.8 at 9.7 eV.", "If this gap lies between the filled and the empty d levels of Fe, HSE06 may overstate it, since in pyrite it sets such levels over 1 eV farther apart than GW does (Zhang and Jiang, 2021, Front. Chem. 9, 747972). The onsets would then be too high, and the index too low.", "The remaining notes are on the crystal's structure and ground state.", "The spins lie 7.4 Å or more apart and hardly couple, so they would be paramagnetic at all but the lowest temperatures.", "Without a U, the gap in r²SCAN of a compound with moments on an open d shell can be several times too narrow."]}, "run_times": {"this_property": ["HSE06 single point with band energies (16 atoms, 3×3×3 k-mesh, bands at 3 k-points, spin-polarised): 26 s on 32 vCPUs (Intel Xeon).", "r²SCAN single point with independent-particle optics, 2 runs (16 atoms, 128 k-points, spin-polarised): 60 s (1 k-point for the optics, 42 empty bands) and 8.0 min (68 empty bands, k·p interpolation between the k-points) on 4 vCPUs (Intel Xeon).", "Together these used 50 vCPU-minutes."]}}